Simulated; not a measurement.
{"formula": "Th5Sn4", "space_group": "P6_3/mcm", "property": "plasma frequency and Fermi velocity", "method": {"name": "r²SCAN", "program": "The DFT code and BoltzTraP2 26.3.1", "known_error": "In our tests on 28 metals, its plasma frequencies missed the measured ones by 13% in the median and were mostly too high, most of all in the magnets Fe and FeSn, at 1.7 and 2.6 times the measured."}, "notes": ["BoltzTraP2 interpolated the bands from 600 irreducible k-points. The sums over the Fermi surface are at 300 K, without spin–orbit coupling. The plasma frequency is Drude's, unscreened. All electrons are taken to have one mean free path λ, which isn't calculated. Correlations that make electrons heavier are left out."], "caution": "The crystal's structure or ground state is in some doubt; see the notes after the results.", "structure": {"cell": {"a": 9.719, "c": 6.585}, "sites": [["Th", "4d", "1/3", "2/3", 0], ["Th", "6g", 0.2778, 0, 0.25], ["Sn", "2b", 0, 0, 0], ["Sn", "6g", 0.6178, 0, 0.25]], "relaxed_in": "r²SCAN", "starting_structure": "a measured one from the Crystallography Open Database"}, "values": {"plasma_frequency_eV": 2.63, "rms_fermi_velocity_1e5_m_per_s": 3.6, "resistivity_times_mean_free_path_1e-16_ohm_m2": 27.6, "lowest_plasma_frequency_eV": 1.92, "highest_plasma_frequency_eV": 3.65, "resistivity_times_mean_free_path_along_best_axis_1e-16_ohm_m2": 15.3, "resistivity_times_mean_free_path_along_worst_axis_1e-16_ohm_m2": 46.3}, "ground_state": {"method": "r²SCAN", "program": "dft", "energy_above_hull_meV_per_atom": 0, "magnetic_order": "none"}, "notes_on_the_results": {"notes": ["The plasma frequency is 1.92 eV in the ab plane and 3.65 along c, with a root mean square of 2.63. On their own k-mesh, these sums have 0.61 states per eV and atom at the Fermi level.", "The resistivity times λ is 46.3 × 10⁻¹⁶ Ω m² in the ab plane and 15.3 along c, with a harmonic mean of 27.6.", "The remaining notes are on the crystal's structure and ground state.", "Learned potentials relaxed some other structures of this formula and put them higher, and DFT didn't calculate them, so one may still be lower."]}, "run_times": {"this_property": ["r²SCAN single point with band energies, 9 runs (18 atoms, 96 k-points): from 12 s (bands at 20 k-points) to 85 s (bands at 600 k-points) on 16 vCPUs (AMD EPYC), summing to 8.1 min.", "BoltzTraP2, band interpolation and Boltzmann transport, 5 runs (18 atoms): from 3 s (11 bands, 20 irreducible k-points) to 8 s (12 bands, 600 irreducible k-points) on 4 vCPUs (AMD EPYC), summing to 25 s.", "Together these used 2.2 vCPU-hours."]}}